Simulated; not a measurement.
{"formula": "RuBe2", "space_group": "P6_3/mmc", "property": "optical response and colour of a metal", "method": {"name": "r²SCAN", "program": "dft", "known_error": "In our tests on 21 metals, its reflectance near 633 nm missed the measured one by 4 percentage points in the median, but by 19 to 28 in copper, TiN and AuAl₂, and in an earlier test by 38 in VN."}, "notes": ["The spectrum is that of independent particles, without local fields or spin–orbit coupling. The free electrons' damping isn't calculated, but taken as 0.1 eV. The transitions between bands are smeared by 0.1 eV, and their lifetimes, which would smooth peaks and dips, are left out.", "A reflectance is a flat surface's at normal incidence, and the colour is that of its mirror reflection in daylight. They and ε are means over polarisations. The film is free-standing and has that mean ε, and the sunlight is AM1.5G. The sphere is far smaller than the wavelength, and a value for a range is a mean over photon energy. The dip is the lowest clear local minimum from 390 to 750 nm, and its place is only rough.", "These are the figures of the magnetic order that is given, and can change much with that order. The plasma energy and colour can be far off if the moments are false.", "The lowest plasmon is taken as the first energy at which ε₁ rises through zero with an ε₂ under 2, or under 5 if that zero is sharp. The strongest peak of energy loss can lie far higher. Over 8 eV ε₁ often grazes zero, so the plasmon can be many eV wide, and another zero could have counted. Its energy hasn't been tested against measurement.", "The remaining notes are on the crystal's structure and ground state.", "A real form can lie above another if it is made at high pressure or temperature. DFT can also misrank two forms, as r²SCAN puts rutile above anatase, and hcp Co above bcc."], "caution": "The crystal's structure or ground state is in some doubt; see the notes after the results.", "values": {"unscreened_plasma_energy_of_free_electrons_eV": 4.17, "polarisation_of_plasmon_and_onset": "none, as they are those of the mean ε", "lowest_plasmon_eV": 21.39, "interband_onset_eV": null, "reflectance_percent": {"450 nm": 61, "550 nm": 64, "633 nm": 65, "650 nm": 66}, "permittivity_at_633_nm": {"ε1": -7.4, "ε2": 31}, "dip_in_reflectance": {"wavelength_nm": 400, "reflectance_percent": 54}, "interband_ε2": {"0.5 eV": 91, "0.75 eV": 69, "1 eV": 48, "1.25 eV": 40, "1.5 eV": 36, "2 eV": 30, "3 eV": 16, "5 eV": 6.2}, "plasmonic_quality_−ε1/ε2_at_633_nm": 0.23, "colour_CIELAB": {"L*": 84, "a*": -1, "b*": 3, "C*": 3}, "sunlight_absorbed_by_an_opaque_piece_percent": 35, "daylight_through_a_10_nm_film_percent": 15, "width_of_hyperbolic_range_eV": 0.0, "absorption_of_a_small_sphere_in_water_um2_per_um3": {"400 to 700 nm": 12, "700 to 1350 nm": 3.6}, "mean_interband_ε2_from_800_to_2500_nm": 54}, "structure": {"cell": {"a": 4.322, "c": 7.016}, "sites": [["Ru", "4f", "1/3", "2/3", 0.0617], ["Be", "2a", 0, 0, 0], ["Be", "6h", 0.8308, 0.6616, 0.25]], "relaxed_in": "r²SCAN", "starting_structure": "a calculated one from the Materials Project"}, "ground_state": {"method": "r²SCAN", "program": "dft", "energy_above_hull_meV_per_atom": 91, "magnetic_order": "ferromagnetic", "kind_of_order_is_decided_in_this_method": false}, "notes_on_the_results": {"notes": ["The DFT code found the electrons' ground state again for the spectrum, with its own PAW datasets, at the structure that an earlier build had relaxed. The spectrum's ε₁ includes, at each photon energy, the part from the empty bands above those that are summed, and from the atoms' cores where their datasets allow that.", "The mean ε₁ first rises through zero at 7.20 eV, but with an ε₂ of 3.5 that is too damped to count as a plasmon. With such a loss a zero counts only if its width is under a fifth of its energy, and this one's width is 2.23 eV. The lowest zero that is sharp, or has little loss, is the plasmon at 21.39 eV.", "The mean ε₂ of the transitions between bands is already over 1 at 0.3 eV, the lowest energy that is looked at, so no onset is given. A clear window, in which it stays under 1 just above the plasmon, is looked for only where the plasmon lies under 5 eV.", "The absorption of a small sphere of it in water has no strong, clear peak between 0.5 and 5 eV, but rises to 82 μm² per μm³ by 5 eV. The sphere's plasmon needs ε₁ near −3.5 and a small ε₂.", "From 7.15 eV to 7.45 eV, ε₁ is negative for one polarisation and positive for another, and that is the widest of several such stretches. But to count as hyperbolic it has to be larger in size than ε₂ in both, and no such range is 0.05 eV wide. Within that stretch it comes nearest at 7.24 eV, where ε is 0.39 + 3.5i across c and −0.37 + 3.6i along c.", "The remaining notes are on the crystal's structure and ground state.", "The crystal lies 91 meV per atom above another structure of this formula, one from our own calculations in space group P-62m.", "The magnetic order is undecided, since the lowest states are too close to rank with confidence. DFT often gives a metal weak moments that the real one lacks, so this one's may not be real.", "The ground state leaves out spin–orbit coupling, which is strong on Ru, and can change or remove the moments, and with them the order and any gap."]}, "run_times": {"this_property": ["r²SCAN single point with independent-particle optics (12 atoms, 1,008 k-points, 62 empty bands, k·p interpolation between the k-points, spin-polarised): 1.7 min on 16 vCPUs (Intel Xeon)."]}}